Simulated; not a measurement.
{"formula": "BaBe2Si2O7", "space_group": "Pmn2_1", "property": "lattice thermal conductivity", "of": {"temperature_K": 300}, "method": {"name": "the phonons' Boltzmann equation with three-phonon, four-phonon and isotope scattering, and wave-like tunnelling between branches, on forces from r²SCAN", "program": "The DFT code, phono3py 4.13 and FourPhonon 1.3, with our own scripts for the force constants", "known_error": "In our test of r²SCAN near 300 K on 44 crystals that are bonded in three dimensions, it lay typically 13% above single crystals' measured values and 50% above polycrystals', and one in ten was off by a factor of 2."}, "notes": ["The conductivity is a mean over directions, for the perfect lattice as it is at 0 K, whether or not that survives to this temperature.", "The force constants were fitted to the forces in 70 randomly displaced supercells, with Born charges found by perturbation theory with r²SCAN.", "The strongest bonds set the cubic forces' share, which says little of a loosely held atom.", "The carriers' medians are weighted by the heat that each mode carries, and that of the free path needn't be the product of the other two. These medians follow whichever modes still carry the heat, so more scattering can raise them.", "Branches are counted from the lowest at each wavevector.", "The phonons' mesh has 243 wavevectors, and a listed mode's share of the heat is that of all its equivalent wavevectors together. The modes nearest Γ also stand for the longer waves that the mesh misses, so their shares, and those of the lowest frequencies, depend on the mesh.", "Tunnelling between branches is in the conductivity, and is left out of the shares of the heat and of the medians.", "Wavevectors q are in the reciprocal axes of the conventional cell.", "The remaining notes are on the crystal's structure and ground state.", "The gap in r²SCAN is typically 20 to 30% too narrow, by our tests."], "caution": "Some of these results are doubtful; see the notes after them.", "structure": {"cell": {"a": 11.648, "b": 4.918, "c": 4.675}, "sites": [["Ba", "2a", 0, 0.2027, 0], ["Be", "4b", 0.2491, 0.8308, 0.007], ["Si", "4b", 0.1285, 0.675, 0.5209], ["O", "2a", 0, 0.7751, 0.4093], ["O", "4b", 0.133, 0.7302, 0.8603], ["O", "4b", 0.1394, 0.3553, 0.4522], ["O", "4b", 0.2231, 0.8663, 0.3579]], "relaxed_in": "r²SCAN", "starting_structure": "a measured one from the Crystallography Open Database"}, "values": {"conductivity_W_per_m_K": 5.8, "conductivity_by_axis_W_per_m_K": null, "isotopically_pure_conductivity_W_per_m_K": 5.9, "conductivity_in_100_nm_grains_W_per_m_K": 4.0, "frequency_below_which_heat_is_carried_in_100_nm_grains_cm-1": {"50%": 154, "90%": 499}, "percent_of_heat_by_the_lowest_three_branches_in_100_nm_grains": 32, "lattice_thermal_diffusivity_mm2_per_s": 2.6, "isochoric_heat_capacity_MJ_per_m3_K": 2.27, "heat_carriers": {"median_free_path_nm": 21, "median_speed_km_per_s": 2.9, "median_lifetime_ps": 8.2, "percent_of_heat_capacity_that_carries_half_the_heat": 0.82}, "frequency_below_which_heat_is_carried_cm-1": {"50%": 69, "90%": 462}, "percent_of_heat_by_frequency_cm-1": {"0 to 100": 57, "100 to 200": 14, "200 to 300": 9, "300 to 400": 5, "400 to 500": 8, "500 to 600": 4, "over 600": 3}, "percent_of_heat_by_branch": {"1": 18, "2": 18, "3": 16, "4": 1, "5": 3, "6": 1, "7 to 72": 43}, "modes_that_carry_the_most_heat": [{"branch": 3, "at": "q = (0, 0, 1/9)", "equivalent_wavevectors": 2, "frequency_cm-1": 55, "speed_km_per_s": 6.2, "lifetime_ps": 36, "percent_of_heat": 5.6}, {"branch": 3, "at": "q = (0, 1/9, 0)", "equivalent_wavevectors": 2, "frequency_cm-1": 52, "speed_km_per_s": 6.2, "lifetime_ps": 34, "percent_of_heat": 4.7}, {"branch": 1, "at": "q = (0, 1/9, 0)", "equivalent_wavevectors": 2, "frequency_cm-1": 30, "speed_km_per_s": 3.8, "lifetime_ps": 68, "percent_of_heat": 3.7}, {"branch": 2, "at": "q = (0, 1/9, 1/9)", "equivalent_wavevectors": 4, "frequency_cm-1": 44, "speed_km_per_s": 3.3, "lifetime_ps": 48, "percent_of_heat": 3.6}, {"branch": 1, "at": "q = (0, 0, 1/9)", "equivalent_wavevectors": 2, "frequency_cm-1": 30, "speed_km_per_s": 3.7, "lifetime_ps": 63, "percent_of_heat": 3.3}, {"branch": 1, "at": "q = (1/3, 1/9, 0)", "equivalent_wavevectors": 4, "frequency_cm-1": 45, "speed_km_per_s": 3.1, "lifetime_ps": 42, "percent_of_heat": 3.2}, {"branch": 2, "at": "q = (1/3, 0, 1/9)", "equivalent_wavevectors": 4, "frequency_cm-1": 49, "speed_km_per_s": 3.1, "lifetime_ps": 33, "percent_of_heat": 2.5}, {"branch": 3, "at": "q = (1/3, 0, 0)", "equivalent_wavevectors": 2, "frequency_cm-1": 59, "speed_km_per_s": 4.3, "lifetime_ps": 24, "percent_of_heat": 2.4}], "heat_capacity_weighted_anharmonic_linewidth_percent_of_frequency": 1.1, "cubic_forces_at_classical_thermal_displacements_percent_of_harmonic": 13, "four_phonon_percent_of_heat_carrying_phonons_scattering": 5, "tunnelling_percent_of_conductivity": 6}, "ground_state": {"method": "r²SCAN", "program": "dft", "energy_above_hull_meV_per_atom": 0, "magnetic_order": "none"}, "notes_on_the_results": {"notes": ["The values by direction aren't settled, since the mesh of phonons is too coarse for them.", "The conductivity would be 5% higher without four-phonon scattering, and unchanged in the relaxation-time approximation.", "Our own correction for the longest sound waves, which phono3py's mesh samples poorly, gives 16% of the conductivity.", "The grains' walls are taken to scatter every phonon. The conductivity in grains includes 0.35 W/(m K) of tunnelling, which was calculated again with the walls' scattering added to the modes' widths.", "Tunnelling isn't calculated again for the mean values without four-phonon scattering and with one isotope of each element, but is held at 0.35 W/(m K).", "By the fitted force constants, the lowest optical mode at Γ is 74 cm⁻¹, moving the atoms mostly along b, with 97% of its kinetic energy on Ba; and the lowest mode of the waves that double the cell, at q = (1/2, 0, 0), is 54 cm⁻¹, moving the atoms mostly along b, with 62% of its kinetic energy on Ba, 23% on O and 11% on Si. A mode can be low because its atoms are heavy, so these shares needn't show which atom is held most loosely.", "A separate calculation of its harmonic spectrum, by frozen waves, found no imaginary mode at its own wavevectors."]}, "run_times": {"this_property": ["Drawing of randomly displaced supercells: 2 s on 4 vCPUs (AMD EPYC).", "r²SCAN single point, 72 runs: from 9 s (72 atoms, 4 k-points) to 99 s (120 atoms, 4 k-points) on 4 vCPUs, summing to 34 min.", "r²SCAN single point (120 atoms, 2×2×2 k-mesh): 31 s on 16 vCPUs (AMD EPYC).", "r²SCAN single point (120 atoms, 2×2×2 k-mesh): 3 s on one H100 GPU.", "r²SCAN DFPT permittivity and Born charges with their ground state (24 atoms, 32 k-points, further k-points of its own for the field's response): 24 s on 4 vCPUs (AMD EPYC).", "phono3py and FourPhonon, phonon Boltzmann transport with three-phonon scattering and randomly sampled four-phonon processes, after a fit of force constants to given forces (24 atoms, 243 three-phonon q-points): 8.7 min on 16 vCPUs (Intel Xeon).", "Together these used 4.8 vCPU-hours and 3 s of an H100."]}}